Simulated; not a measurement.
{"property": "adsorption energy", "adsorbate": "HNEtMe", "adsorbate_name": "ethylmethylamine", "adsorbate_formula": "C3H9N", "surface": "bare Cu(111)", "series": ["Adsorption of the secondary amines on bare Cu(111), changing the alkyl groups", "Adsorption of HNEtMe on the close-packed faces of bare metals, changing the metal", "Adsorption of HNEtMe on the metals, nitrides and oxides that meet in selective deposition, changing the surface"], "definition": "The energy of the slab with one adsorbate, less those of the relaxed clean slab and the free adsorbate, so that a negative one means binding. It has no zero-point, thermal or spin–orbit term.", "method": "Plane-wave PAW DFT, with a dipole correction and Gaussian smearing of 0.2 eV, extrapolated to none. r²SCAN+rVV10 relaxed the slabs at a cutoff of 570 eV with a shifted 2×2 mesh, and their energies are single points with a shifted 4×4 mesh. rev-vdW-DF2 and vdW-DF2 each relaxed the lowest structure and its references again, with no search of its own (so a looser form may be lower in it) and with the slab scaled to its own lattice, at 510 eV (570 for vdW-DF2). The free adsorbate is in a box, at Γ with 0.01 eV of smearing, relaxed from a conformer that the learned potential OrbMol chose. The DFT code's cutoffs are the middle of a smooth edge, and its single points have its search for lower electronic states. The slab's runs have no spin.", "slab": "The slab was cut from the bulk crystal, with 4 atomic layers. The lowest 2 are held at the bulk's places. Its cell has 64 Cu, and one adsorbate on one side, which is 1.14 per nm².", "search": "The learned potential PET-MAD with D3 and another learned potential proposed poses from 240 starts and 48 further moves. DFT took a few steps in 10 trials, and went on to relax 5. The search was for the whole molecule, and didn't look for its reactions, whose products may lie much lower. Starts were put in contact, so a barrier may lie between the gas and a structure here.", "known_errors": "Against 16 measured energies of NH₃ and small organic molecules on Cu, Ag, Au and Pt, r²SCAN+rVV10 failed our check. It missed them by 0.22 eV on average (31% of their mean), always binding too strongly, and changes between like cases by 0.22 eV (42%). The other methods' errors in the energies were 11% in rev-vdW-DF2, 34% in vdW-DF2 and 55% in RPBE (4 cases). Against the RPA on its own structures, on Cu, Ru, Mo and TiN, r²SCAN+rVV10 bound molecules more strongly by 0.42 eV on average (44%, in 38 cases), and atoms and radicals by 0.45 eV (12%, in 17). rev-vdW-DF2 did so by 21% and 13%. In 70 random cases, two searches that were at least as thorough as this one differed by over 0.05 eV in five (by up to 1.2 eV, or about 50%), and in a sixth only one of them found a minimum with the molecule whole. So a lower structure is missed in a few per cent or more. In 25 cases, 1.3 to 2 times the area moved the energy by 0.02 eV on average (1%), and 0.19 at most. On ten metallic faces two more held layers moved CO's and O's energies by 0.06 eV on average (2%), and by 0.13 at most.", "adsorption_energy_eV": {"r²SCAN+rVV10": -1.07, "rev-vdW-DF2": -0.88, "vdW-DF2": -0.64}, "agreement": "The 3 functionals agree on the sign. They span 0.43 eV, or 40% of r²SCAN+rVV10's value.", "log10_of_the_desorption_rate_per_s": {"about": "Only an estimate, which takes the binding energy for the barrier. Its prefactor of 1e16 per second is assumed, and could be off by two or three powers of ten. Each 0.1 eV of error in the energy is about another, and r²SCAN+rVV10 mostly binds too strongly, so the true rate is probably higher, and may lie outside the range. A reaction may come first.", "150 °C": {"r²SCAN+rVV10": 3, "range_over_the_functionals": [3, 8]}, "300 °C": {"r²SCAN+rVV10": 7, "range_over_the_functionals": [7, 10]}}, "in_r²SCAN+rVV10": {"geometry": {"about": "A bond here is a distance within 0.4 Å of the sum of two covalent radii, or 0.3 Å with H.", "binding": "Its N is bonded to 1 Cu of the surface.", "bonds_to_the_surface": {"adsorbate N (which had bonds to 2 C and 1 H) to surface Cu": {"ang": [2.13], "bond_index_ICOBI": [0.19]}}, "height_of_its_lowest_N_over_the_outermost_Cu_ang": 2.3, "its_most_changed_bonds_free_and_adsorbed_ang": {"C–N": [[1.455, 1.483], [1.452, 1.473]], "C–H": [[1.106, 1.096], [1.093, 1.099], [1.103, 1.097], [1.095, 1.099]]}, "angles_free_and_adsorbed_deg": {"at its bonded N": [[108.9, 109.5, 112.6], [106.4, 107.3, 112.3]]}, "largest_move_in_the_slab_but_for_H_ang": {"Cu": 0.2}, "shortest_distance_to_its_periodic_images_ang": 5.96}, "parts_of_the_energy_eV": {"straining_the_slab": 0.1, "straining_the_adsorbate": 0.09, "between_its_periodic_images_without_the_slab": 0.0, "joining_the_two_in_those_shapes": -1.26}, "rVV10's_term_within_the_whole_eV": -0.4, "bader_charges_e": {"net_on_the_adsorbate's_atoms": 0.06, "at_its_closest_bonds_before_and_after": {"adsorbate N (which had bonds to 2 C and 1 H)": [-1.03, -1.04], "surface Cu": [-0.03, 0.17]}}, "dipole_of_the_free_adsorbate_debye": 0.9, "work_function_clean_and_covered_eV": [4.93, 3.69], "d_band_centre_of_the_clean_site_from_the_fermi_level_eV": {"Cu": -2.6}, "other_relaxed_structures": [{"binding": "Its H is near enough to the surface's Cu for a long or partial bond.", "closest_bonds": ["adsorbate H (which had bonds to 1 C) to surface Cu, 2.03 Å"], "energy_from_the_same_zero_eV": -0.65}], "structure": {"about": "In Å, from the slab's nearest atom, with z along the outward normal.", "cell_ang": [[10.07, 0.0, 0.0], [-5.035, 8.721, 0.0], [0.0, 0.0, 27.0]], "adsorbate": ["C 0.95 -1.91 3.02", "C -0.36 -1.18 2.85", "N -0.22 0.10 2.11", "C 0.68 1.04 2.79", "H 0.76 -2.91 3.42", "H 1.63 -1.39 3.69", "H 1.46 -2.04 2.06", "H -1.07 -1.79 2.29", "H -0.81 -0.97 3.83", "H -1.15 0.53 2.10", "H 1.72 0.73 2.65", "H 0.56 2.03 2.35", "H 0.47 1.10 3.87"], "nearest_atoms_of_the_slab": ["Cu 0.00 0.00 0.00", "Cu 1.27 -2.19 -0.21", "Cu -1.29 -2.19 -0.22", "Cu 1.26 2.21 -0.22", "Cu -2.56 0.00 -0.22", "Cu -1.28 2.21 -0.22", "Cu 2.53 0.00 -0.21", "Cu 3.78 -2.18 -0.20", "Cu 2.51 -4.36 -0.20", "Cu -0.01 4.37 -0.19", "Cu -0.01 -4.36 -0.20", "Cu -3.79 -2.17 -0.19", "Cu 3.77 2.19 -0.20", "Cu -2.53 -4.35 -0.19", "Cu -3.79 2.19 -0.20"]}}, "as_the_other_functionals_relaxed_it": {"rev-vdW-DF2": {"lattice_longer_by_percent": 1.3, "bond_from_its_N_to_Cu_ang": 2.16}, "vdW-DF2": {"lattice_longer_by_percent": 5.4, "bond_from_its_N_to_Cu_ang": 2.3}}, "orbital_levels_from_the_vacuum_eV": {"about": "An empty level within 1.2 eV of the vacuum is left out.", "r²SCAN+rVV10": {"free_adsorbate": {"highest_filled": -5.27}}}, "runs_below": "They are those on the slab with its adsorbate, and any that ran out of memory. The references' had like inputs, and are left out with their warnings. The first steps were stopped after six on purpose, which the DFT code can call a failure.", "run_times": ["relaxations with a learned potential, and not DFT (77 atoms): 28 s on one shared H100.", "search for poses with the learned potential PET-MAD-S 1.6.0 and D3 (77 atoms): 1,187 s on 16 vCPUs (AMD EPYC).", "r²SCAN+rVV10 first steps from several poses in the DFT code, 3 runs (77 atoms): 564 to 940 s each on 8 vCPUs (AMD EPYC).", "r²SCAN+rVV10 relaxation, 5 runs (77 atoms): 79 to 745 s each on 8 vCPUs (AMD EPYC, Intel Xeon).", "r²SCAN+rVV10 single point, 3 runs (77 atoms): 308 to 632 s each on 16 vCPUs (AMD EPYC).", "rev-vdW-DF2 relaxation (77 atoms): 516 s on 8 vCPUs (AMD EPYC).", "rev-vdW-DF2 single point (77 atoms): 90 s on 16 vCPUs (AMD EPYC).", "vdW-DF2 relaxation (77 atoms): 720 s on 8 vCPUs (AMD EPYC).", "vdW-DF2 single point (77 atoms): 118 s on 16 vCPUs (AMD EPYC)."]}